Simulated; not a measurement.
{"formula": "K2MgP2S6", "space_group": "P2_1/c", "property": "refractive index and optical absorption", "method": {"name": "r²SCAN+rVV10 by independent particles, moved to HSE06's gap, without excitons, local fields, phonons or spin–orbit coupling", "program": "dft", "known_error": "In our tests on 54 crystals with direct gaps over 1.2 eV, it missed the refractive index measured below the gap by 3% on average, while Abbe numbers were about a quarter too high, and absorption near the edge was often only half the measured."}, "notes": ["Local fields, which are strong in a molecule or a molecular ion, would lower the index most along its bonds, and can halve the birefringence.", "Coordinates of k are in the reciprocal axes of the conventional cell.", "The remaining notes are on the crystal's structure and ground state.", "The gap in r²SCAN+rVV10 is typically 20 to 30% too narrow, by our tests."], "structure": {"cell": {"a": 6.171, "b": 12.115, "c": 8.479, "beta": 122.6}, "sites": [["K", "4e", 0.3173, 0.188, 0.534], ["Mg", "2a", 0, 0, 0], ["P", "4e", 0.3476, 0.5348, 0.3625], ["S", "4e", 0.0702, 0.0823, 0.7458], ["S", "4e", 0.2099, 0.668, 0.4259], ["S", "4e", 0.4612, 0.064, 0.2654]], "relaxed_in": "r²SCAN+rVV10", "starting_structure": "a guess, made by putting other elements into another crystal's structure, and relaxing or resizing it with learned potentials"}, "values": {"refractive_index_at_long_wavelengths": 2.08, "electronic_permittivity": 4.33, "refractive_index_at_589_nm": 2.15, "refractive_index_at_589_nm_by_polarisation": {"nearly perpendicular to the ab plane": 2.04, "along b": 2.16, "at 8° from a": 2.24}, "birefringence_at_long_wavelengths": 0.18, "birefringence_at_589_nm": 0.198, "abbe_number": 22, "onset_of_direct_absorption_at_1_per_μm_eV": 4.44, "onset_above_band_gap_eV": 0.27, "onset_of_direct_absorption_at_10_per_μm_eV": 4.69, "direct_absorption_at_589_nm_per_μm": 0, "efficiency_of_an_ideal_solar_cell_0.5_μm_thick_by_direct_absorption_percent": 0.0}, "ground_state": {"method": "r²SCAN+rVV10", "program": "dft", "energy_above_hull_meV_per_atom": 0, "magnetic_order": "none"}, "notes_on_the_results": {"notes": ["Every transition is moved up by 0.74 eV, which makes the least direct gap 4.29 eV, as in HSE06. The band gap in HSE06 is 4.17 eV, and without phonons nothing is absorbed between the two.", "The transition across r²SCAN+rVV10's least direct gap, at the zone-boundary point k = (0.5, 0, 0), is forbidden or nearly so: its Kane energy 2|p|²/m is under 0.01 eV. The first transition at that point whose mean Kane energy is 1 eV or more lies 0.68 eV higher.", "Some polarisation reaches 1 per μm at 4.38 eV, and at 4.49 eV all of them do, a spread of 0.12 eV. The first polarisation lies at 51° from a and the last at 9° from c, 62° apart.", "Up to 11 eV, the mean ε₂, smoothed by 0.1 eV, has peaks of 6.2 at 6.0 eV and 7.8 at 8.6 eV.", "The onsets share the error of HSE06's gap. In our tests on crystals other than halides to which it gave 4 to 6 eV, HSE06 missed 14 measured band gaps by 0.4 eV on average, nearly always too narrow, and 28 edges of absorption by as much, either way."]}, "run_times": {"this_property": ["HSE06 single point with band energies (22 atoms, 12 k-points, bands at 10 k-points): 26 s on 16 vCPUs (AMD EPYC).", "r²SCAN+rVV10 single point with independent-particle optics (22 atoms, 40 k-points, 172 bands, k·p interpolation between the k-points): 42 s on 16 vCPUs (AMD EPYC).", "r²SCAN+rVV10 single point with independent-particle optics (22 atoms, 40 k-points, 1 k-point for the optics, 50 empty bands): 20 s on 16 vCPUs (AMD EPYC).", "Together these used 23 vCPU-minutes."]}}